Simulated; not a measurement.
{"formula": "La2SbN", "space_group": "Pnma", "property": "Mössbauer parameters", "of": {"nucleus": "121Sb"}, "method": {"name": "r²SCAN+rVV10", "program": "dft", "known_error": "In our tests its isomer shifts missed 16 measured ones by 0.5 mm/s on average, and its quadrupole couplings missed 83 measured ones of various elements, three of them Sb's, by 10% in the median."}, "notes": ["The parameters are for atoms at rest. Velocities are for the γ ray of 37.13 keV. The coupling is eQVzz, for the ground level's tabulated quadrupole moment Q of −543 mb (Stone, IAEA, INDC(NDS)-0833, 2021).", "The isomer shift is against InSb, from the density at the nucleus by a straight line that is fitted to the measured shifts of 16 sites. In our tests that line put InSb itself at +0.47 mm/s, and not at zero. How well it ranks similar crystals hasn't been tested.", "Spin–orbit coupling is left out, which can move the gradients at and beside Sb. In our tests it moved some heavy elements' by next to nothing, and Bi's in Bi₂Se₃ by over half."], "caution": "The crystal's structure or ground state is in some doubt; see the notes after the results.", "structure": {"cell": {"a": 7.602, "b": 4.402, "c": 13.118}, "sites": [["La", "4c", 0.0946, 0.25, 0.2372], ["La", "4c", 0.1808, 0.25, 0.9614], ["Sb", "4c", 0.126, 0.25, 0.6384], ["N", "4c", 0.4468, 0.25, 0.4099]], "relaxed_in": "r²SCAN+rVV10", "starting_structure": "a calculated one from the Alexandria database"}, "values": {"sites": {"Sb": {"isomer_shift_mm_per_s": 1.06, "quadrupole_coupling_mm_per_s": -3.76, "Vzz_1e21_V_per_m2": 8.57, "asymmetry": 0.31, "Vzz_axis": "at 74° to its shortest bond (to La)"}}}, "ground_state": {"method": "r²SCAN+rVV10", "program": "dft", "energy_above_hull_meV_per_atom": 53, "magnetic_order": "none"}, "notes_on_the_results": {"notes": ["By Löwdin's projections, Sb's valence shell holds 1.56 s and 3.95 p electrons, of which the p orbital along the axis of Vzz holds 1.32 electrons, and the two across it 1.32 each on average. These counts move charge from anions to cations, so they compare only between sites with like neighbours, and to about 0.03 electron. In our tests an imbalance of under 0.2 electron followed the gradient poorly. In a few test crystals an s electron was worth about −19 mm/s of shift, and a p electron +1.", "The remaining notes are on the crystal's structure and ground state.", "The crystal lies 53 meV per atom above another structure of this formula, one built by analogy with a form of La₂BiN, in space group P4/nmm.", "In r²SCAN+rVV10, a gap as narrow as this crystal's is often half the real one, or less."]}, "run_times": {"this_property": ["r²SCAN+rVV10 single point with electric field gradients (16 atoms, 135 k-points): 13 s on 16 vCPUs (AMD EPYC).", "r²SCAN+rVV10 single point (16 atoms, 135 k-points): 20 s on 16 vCPUs (AMD EPYC).", "Together these used 8.8 vCPU-minutes."]}}